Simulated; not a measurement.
{"formula": "Na4HgTl3", "space_group": "P-4m2", "property": "orbital make-up of the electronic states", "method": {"name": "r²SCAN, with Löwdin's projections of the states", "program": "our DFT code", "known_error": "In our tests on 61 crystals, our DFT code and VASP agreed within 0.05 eV on a centre and 1 point on a share nine times in ten, but another choice of orbitals often changes a share by 10 to 60% of itself, and typically moves a centre by 0.1 eV, or by 0.3 for an early metal's d and 0.7 for a metal's p."}, "notes": ["Our DFT code projects the states on free atoms' orbitals, made orthogonal by Löwdin's method, and our own script averages over energy, so counts and shares are approximate.", "A shell's centre is the mean energy of the middle 80% of its filled states, over all its element's atoms, and its marks are the means around their 10% and 90% points. Its count includes its share of the bonds, so a formally empty shell has one too.", "Energies are from the Fermi level, and states are counted down to −17 eV. A shell may have gaps between its marks, so its centre is a mean and needn't be a level. Weight in a distant band can pull a mark far out, and the centre too.", "Densities of states are of both spins, and are converged to about 5%, except beside narrow peaks and in dips. Those at the Fermi level are averaged over about 0.1 eV, so beside a steep edge they take in its tail.", "The rest of the states lies in shells that aren't named, such as most elements' outer s, or in no orbital, as between the atoms. Most metals' empty p shells aren't projected on, so their neighbours' counts and shares take in part of that weight.", "These states are calculated without spin–orbit coupling, which would split Hg 5d and Tl 6p."], "values": {"filled_shells": {"Hg 5d": {"electrons_per_atom": 9.9, "centre_eV": -7.46, "lower_mark_eV": -7.8, "upper_mark_eV": -7.2}, "Tl 6s": {"electrons_per_atom": 1.6, "centre_eV": -6.49, "lower_mark_eV": -8.4, "upper_mark_eV": -3.0}, "Tl 6p": {"electrons_per_atom": 2.4, "centre_eV": -2.03, "lower_mark_eV": -6.3, "upper_mark_eV": -0.4}}, "states_at_the_fermi_level_per_eV_per_atom": 0.23, "mean_states_per_eV_per_atom_in_ranges_from_the_fermi_level": {"−1.5 to 0 eV": 0.36, "−0.3 to 0 eV": 0.24, "0 to 0.3 eV": 0.23, "0 to 1.5 eV": 0.35}, "shares_at_the_fermi_level_percent": {"Tl 6p": 81, "Tl 6s": 3, "Hg 5d": 1, "the rest": 15}, "states_at_the_fermi_level_per_eV_per_atom_of_its_element": {"Hg 5d": 0.012, "Tl 6s": 0.02, "Tl 6p": 0.49}}, "structure": {"cell": {"a": 5.209, "c": 7.513}, "sites": [["Na", "1a", 0, 0, 0], ["Na", "1c", 0.5, 0.5, 0.5], ["Na", "2g", 0, 0.5, 0.2416], ["Hg", "1b", 0.5, 0.5, 0], ["Tl", "1d", 0, 0, 0.5], ["Tl", "2g", 0, 0.5, 0.7538]], "relaxed_in": "r²SCAN", "starting_structure": "a calculated one from the Open Quantum Materials Database"}, "ground_state": {"method": "r²SCAN", "program": "our DFT code", "energy_above_hull_meV_per_atom": 0, "magnetic_order": "none"}, "notes_on_the_results": {"notes": ["Within 1.5 eV of the Fermi level the density of states, per eV and atom and averaged over about 0.1 eV, is highest (0.57) at +1.15 eV. Within 1.5 eV of the Fermi level it is lowest (0.20) at +0.30 eV.", "The remaining notes are on the crystal's structure and ground state.", "Spin–orbit coupling takes the ground state's density of states at the Fermi level from 0.23 to 0.28 per eV per atom."]}, "run_times": {"this_property": ["Our DFT code, r²SCAN single point with density of states (8 atoms, 245 k-points, 1,521-point k-mesh for the density of states): 10 s on 16 vCPUs (AMD EPYC)."]}}